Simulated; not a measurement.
{"formula": "Nd2Te3", "space_group": "Pnma", "property": "relaxed structure and ground state", "method": {"name": "PBEsol", "program": "VASP 6.6.1", "in_general": "The crystal is relaxed with density functional theory in VASP, a plane-wave PAW code, using PBEsol, a GGA functional, with spin. DFT starts from a learned potential's guess (PET-MAD or PET-OMat) where that lies near the starting structure, and from the starting structure too where the guess goes far. A few collinear magnetic orders are tried wherever a moment survives, and the relaxation keeps the starting symmetry unless such an order lowers it. All this is at 0 K, for perfectly ordered crystals, without zero-point energy, spin–orbit coupling, a Hubbard U or long-range dispersion forces. VASP gives the energies, forces and stresses, and our own optimiser moves the atoms and the cell, with the stress corrected for the finite cutoff.", "caveats": ["Holding 4f in the core can leave false steps in formation energy against La and Lu, which keep it in the valence. We haven't measured them in PBEsol. A frozen 4f shell overstates the lanthanides' contraction. In our r²SCAN tests against measured cells, insulators' volumes were typically 2% too large with Pr or Nd and 1 to 2% too small with Dy to Tm, against 0.5% too large with Y, La or Lu.", "Our PAW files hold the 4f electrons of Nd in the core, as those of a trivalent ion, so its 4f moments and levels are left out unless a method treats that shell by name."]}, "notes": ["Nd is calculated as trivalent, with its 4f electrons held in the core, so their moment and levels are left out.", "Holding 4f in the core can leave false steps in formation energy against La and Lu, which keep it in the valence. We haven't measured them in PBEsol. A frozen 4f shell overstates the lanthanides' contraction. In our r²SCAN tests against measured cells, insulators' volumes were typically 2% too large with Pr or Nd and 1 to 2% too small with Dy to Tm, against 0.5% too large with Y, La or Lu."], "structure": {"cell": {"a": 12.208, "b": 4.367, "c": 11.741}, "sites": [["Nd", "4c", 0.0176, 0.25, 0.1868], ["Nd", "4c", 0.1971, 0.25, 0.4958], ["Te", "4c", 0.1206, 0.25, 0.9407], ["Te", "4c", 0.2745, 0.25, 0.2], ["Te", "4c", 0.4588, 0.25, 0.8783]], "relaxed_in": "PBEsol", "starting_structure": "a measured one from the Crystallography Open Database", "before_relaxation": {"space_group": "Pnma", "cell": {"a": 12.186, "b": 4.387, "c": 11.869}, "sites": [["Nd", "4c", 0.0153, 0.25, 0.1876], ["Nd", "4c", 0.196, 0.25, 0.4993], ["Te", "4c", 0.1196, 0.25, 0.9431], ["Te", "4c", 0.274, 0.25, 0.2], ["Te", "4c", 0.4562, 0.25, 0.8764]]}}, "values": {"volume_Å3_per_atom": 31.3, "density_g_per_cm3": 7.12, "formation_energy_eV_per_atom": -1.471, "band_gap_eV": 0.0, "magnetic_order_without_4f_moments": "none"}, "measured": ["Measured at 153 K: a = 12.186 Å, b = 4.387 Å and c = 11.869 Å (Ijjaali and Ibers, Acta Crystallographica C, 2002; COD 2012921). The relaxed volume is 1.4% smaller. In the measured cell, the relaxed fractional coordinates put every atom within 0.05 Å of its measured place."], "notes_on_the_results": {"notes": ["Relaxed Nd₂Te₃: space group Pnma, 20 atoms in the primitive cell, 31.30 Å³ per atom, 7.12 g/cm³", "Neighbours: Nd1 has 7 Te (3 at 3.14, 3 at 3.15 and 1 at 3.25 Å). Nd2 has 8 Te at 3.18 to 3.60 Å. Te1 has 5 Nd (2 at 3.14, 1 at 3.15 and 2 at 3.18 Å). Te2 has 5 Nd at 3.14 to 3.60 Å. Te3 has 5 Nd (2 at 3.15, 2 at 3.21 and 1 at 3.26 Å).", "Formation energy: −1.471 eV per atom, from double hcp Nd (space group P6_3/mmc) and trigonal Te (space group P3_121).", "Magnetism: no moments survive from a start with parallel spins. Nd's 4f moment is left out, since its 4f electrons are held in the core.", "Band gap (PBEsol): none, as the valence and conduction bands overlap, by at least 0.08 eV. The density of states at the Fermi level, averaged over about 0.1 eV, is 0.06 per eV per atom."]}, "run_times": {"this_calculation": ["The learned potential PET-OMat, first guess at the structure, which DFT may not use (20 atoms): 19 s on 4 vCPUs (Intel Xeon).", "VASP, PBEsol single point, 2 runs (20 atoms): 57 s (32 k-points) and 80 s (12 k-points, spin-polarised, light settings) on 32 vCPUs (AMD EPYC).", "The learned potential PET-OMat, finite-difference Hessian to precondition DFT's relaxation (20 atoms): 12 s on 4 vCPUs (Intel Xeon).", "VASP, PBEsol relaxation (20 atoms, 20 k-points, 3 steps): 3.0 min on 32 vCPUs (AMD EPYC).", "VASP, PBEsol single point with band energies (20 atoms, 32 k-points, bands at 249 k-points): 11 min on 32 vCPUs (AMD EPYC).", "Together these used 8.7 vCPU-hours."]}}